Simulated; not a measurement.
{"formula": "CaSnO3", "space_group": "Cmcm", "property": "band gap's change with temperature", "method": {"name": "the non-adiabatic theory of Allen, Heine and Cardona, with r²SCAN's electrons and harmonic phonons from displaced atoms in a supercell, and a learned potential's thermal expansion", "program": "VASP 6.6.1, with our DFT code for the Born charges, the electronic permittivity and the expansion's effect on the gap; UPET 0.3.1 for the learned potentials; phonopy 4.13.0 to test the phonons; and our own scripts for the force constants, the longest polar waves, Fröhlich's estimate and the expansion", "known_error": "In our tests on tetrahedral group IV, III–V and II–VI semiconductors, 12 slopes near 300 K were typically 12% off measurement, mostly too gentle, and 15 zero-point shifts 40% off (most against the values in Miglio et al., arXiv:2011.12765), mostly too large in size, but other crystals may err far more: in LiH the method missed nearly all of the gap's measured fall from 0 to 300 K."}, "notes": ["Each shift, and each change of the cell, is from the static crystal, whose atoms are at rest. A band edge's shift is positive upward in energy. The edges' wave vectors are the ground state's, and a real or warm crystal may order its valleys otherwise. Excitons, spin–orbit coupling and the phonons' anharmonicity are left out.", "The thermal expansion is by the quasi-harmonic approximation to first order, in the learned potential PET-OMAD, on a structure that the potential relaxed and DFT didn't. Its strains are put on the cell that is given, and DFT gives their effect on the gap.", "Such potentials' expansions are typically 10 to 20% off measurement, and sometimes far more, and they often err on which axis expands more.", "The phonons were calculated in one supercell, of 80 atoms and with one wave vector for its electrons, and interpolated to a mesh of 24×24×10, with a correction for longer polar waves.", "A broadening of the levels by 20 meV leaves the polar phonons' part of the slope unsure by about 20%, and usually too steep.", "Fröhlich's binding, αħω, is what the field of the polar phonons alone would give a carrier at its band edge, and is only for comparison. Its mass is the square of the mean of √m over directions and over the edge's bands, a polar phonon's energy from the edge.", "The gap at 300 K is the ground state's gap without spin–orbit coupling plus the shift, so it has that gap's error.", "The remaining notes are on the crystal's structure and ground state.", "The gap in r²SCAN is typically 20 to 30% too narrow, by our tests."], "caution": "Some of these results are doubtful; see the notes after them.", "values": {"slope_at_300_K_meV_per_K": -1.0, "zero_point_shift_meV": -566, "shift_at_300_K_meV": -725, "change_from_0_to_300_K_meV": -159, "band_gap_at_300_K_in_r²SCAN_eV": 2.61, "by_vibrations_at_a_fixed_lattice": {"slope_at_300_K_meV_per_K": -0.77, "zero_point_shift_meV": -504, "shift_at_300_K_meV": -624}, "by_thermal_expansion": {"slope_at_300_K_meV_per_K": -0.22, "zero_point_shift_meV": -63, "shift_at_300_K_meV": -101}, "valence_edge_at_a_fixed_lattice": {"at": "Γ", "slope_at_300_K_meV_per_K": 0.52, "zero_point_shift_meV": 345, "shift_at_300_K_meV": 428}, "conduction_edge_at_a_fixed_lattice": {"at": "Γ", "slope_at_300_K_meV_per_K": -0.25, "zero_point_shift_meV": -159, "shift_at_300_K_meV": -195}, "frohlich_coupling": {"hole": 5.5, "electron": 1.5}, "frohlich_binding_meV": {"hole": 397, "electron": 103}, "frohlich_mass_m_e": {"hole": 5.4, "electron": 0.36}, "mean_electronic_permittivity": 3.9, "mean_static_permittivity": 12.5, "mean_polar_phonon_meV": 71, "mean_phonon_meV": 43, "rms_displacement_along_one_axis_pm": {"O": {"0 K": 5.3, "300 K": 7.3}, "Ca": {"0 K": 4.7, "300 K": 7.8}, "Sn": {"0 K": 3.0, "300 K": 5.7}}, "volume_change_in_a_learned_potential_percent": {"0 K": 0.76, "300 K": 1.25}, "axes_change_at_300_K_in_a_learned_potential_percent": {"a": 0.49, "b": 0.3, "c": 0.45}}, "measured": ["Measured on CaSnO3 (orthorhombic perovskite): band gap 4.4 eV.", "Measured on CaSnO3 (Pnma): band gap 4.4 eV (powder, diffuse reflectance).", "Measured on CaSnO3 (perovskite, Pnma): optical gap 4.44 eV.", "Measured on CaSnO3 (perovskite, Pnma): static permittivity 14 (ceramic, 293 K, at 1 MHz)."], "structure": {"cell": {"a": 3.124, "b": 10.351, "c": 7.534}, "sites": [["Ca", "4c", 0, 0.2571, 0.25], ["Sn", "4a", 0, 0, 0], ["O", "4c", 0, 0.9218, 0.25], ["O", "8f", 0, 0.3699, 0.5558]], "relaxed_in": "r²SCAN", "starting_structure": "a calculated one from the Open Quantum Materials Database"}, "ground_state": {"method": "r²SCAN", "program": "our DFT code", "energy_above_hull_meV_per_atom": 33, "band_gap_eV": 3.33, "band_gap_with_spin_orbit_eV": 3.34, "magnetic_order": "none"}, "notes_on_the_results": {"notes": ["A second learned potential, PET-MAD, gives its own expansion, likewise of a structure that it relaxed, which moves the gap by −62 meV at 0 K and −97 meV at 300 K, with a slope of −0.205 meV/K.", "Halving that mesh moves the shifts at 0 and 300 K by 24 and 24 meV, and the slope by 0.01 meV/K.", "A hole couples so strongly that it may well trap itself, which this theory leaves out.", "In VASP's runs for the vibrations, the gap between the wave vectors of the ground state's edges is 3.33 eV before any shift.", "The remaining notes are on the crystal's structure and ground state.", "The crystal lies 33 meV per atom above another structure of this formula, a measured one (COD 9015404) in space group Pnma."]}, "run_times": {"this_property": ["Our DFT code, r²SCAN single point, 8 runs (10 atoms): from 3 s (96 k-points) to 14 s (324 k-points) on 4 vCPUs, summing to 95 s.", "Our DFT code, r²SCAN DFPT permittivity and Born charges with their ground state (10 atoms, 96 k-points, further k-points of its own for the field's response): 13 s on 16 vCPUs (AMD EPYC).", "The learned potential PET-OMAD, relaxation, and quasi-harmonic phonons in supercells (10-atom unit cell): 1.9 min on 4 vCPUs (Intel Xeon).", "Our DFT code, r²SCAN single point with band energies, 10 runs (10 atoms, 96 k-points): from 7 s (bands at 7 k-points) to 14 s (bands at 62 k-points) on 4 vCPUs (Intel Xeon), summing to 1.9 min.", "The learned potential PET-MAD, relaxation, and quasi-harmonic phonons in supercells (10-atom unit cell): 3.0 min on 4 vCPUs (Intel Xeon)."]}}